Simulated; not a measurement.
{"formula": "La5Mg4In4", "space_group": "I4/m", "property": "Bader charges", "method": {"name": "r²SCAN, with Bader's analysis of the density", "program": "our DFT code", "known_error": "In our tests on over 100 crystals, our DFT code's and VASP's mean charges of an element differed by 0.01 e in the median, and by about 0.3 e at most, in perchlorates, where our DFT code's match a calculation with all the electrons."}, "notes": ["Sites are numbered by element in the order of the structure's list, and are given only where an element's atoms differ by 0.05 e or more.", "A Bader charge is not an oxidation state: in a salt it's usually smaller, and in an alloy it also counts how the atoms share the space.", "Our own script averages the atoms' charges, and gives any maximum of the density on a bond between two like atoms of a non-metal or metalloid to those atoms.", "Electrons between the atoms, as in an electride, count as an atom's unless the density has a maximum there."], "caution": "The crystal's structure or ground state is in some doubt; see the notes after the results.", "values": {"mean_charges_e": {"La": 1.08, "Mg": 1.11, "In": -2.47}, "charges_of_unlike_sites_e": {"La1": 0.76, "La2": 1.16}, "mean_basin_volumes_Å3": {"La": 29.7, "Mg": 12.0, "In": 47.9}}, "structure": {"cell": {"a": 12.786, "c": 4.75}, "sites": [["La", "2a", 0, 0, 0], ["La", "8h", 0.2962, 0.3677, 0], ["Mg", "8h", 0.1035, 0.5761, 0], ["In", "8h", 0.0555, 0.2576, 0]], "relaxed_in": "r²SCAN", "starting_structure": "a calculated one from the Alexandria database"}, "ground_state": {"method": "r²SCAN", "program": "our DFT code", "energy_above_hull_meV_per_atom": 61, "magnetic_order": "ferromagnetic"}, "notes_on_the_results": {"notes": ["The remaining notes are on the crystal's structure and ground state.", "DFT often gives a metal weak moments that the real one lacks, so this one's may not be real."]}, "run_times": {"this_property": ["Our DFT code, r²SCAN single point with Bader charges (13 atoms, 324 k-points, spin-polarised): 59 s on 16 vCPUs (AMD EPYC)."]}}